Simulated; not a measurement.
{"formula": "Sr2Ti2O5", "space_group": "Cmmm", "property": "magnetic ground state among collinear orders", "method": {"name": "r²SCAN+U (U = 1.4 eV on Ti)", "program": "dft", "known_error": "On oxides and halides with a U in our tests, it told rightly whether a magnet has a net moment or is an antiferromagnet in 158 of 184, missed measured ordered moments by 0.3 μB on average, and gave an order to 10 of 11 that really have none. Its competing phases and elements may have used any of our builds. Put on one zero, their energies agreed within 0.13 meV per atom in nine of ten, but about one magnetic run in fifty ended in another state."}, "notes": ["The moments are spins alone, and a site's is that within a sphere whose radius is about 0.4 of its atom's shortest bond.", "A U can give moments to a compound with one d electron that really has none, as it does the metal SrVO₃, and VO₂, whose ions really pair."], "caution": "Some of these results are doubtful; see the notes after them.", "values": {"magnetic_order": "antiferromagnetic", "kind_of_order_is_decided_in_this_method": true, "net_moment_μB_per_formula_unit": 0.0, "site_moments_μB": {"Ti": [0.45, -0.45]}, "list_of_orders": [{"order": "the ground state's order (spins opposed in all of the Ti–Ti pairs at 3.86 Å, none at 3.90 Å and none at 4.03 Å)", "energy_meV_per_magnetic_atom": -7.8}, {"order": "parallel spins", "energy_meV_per_magnetic_atom": 0}, {"order": "spins opposed in all of the Ti–Ti pairs at 3.86 Å, all at 3.90 Å and half at 4.03 Å", "energy_meV_per_magnetic_atom": 40}, {"order": "spins opposed in none of the Ti–Ti pairs at 3.86 Å, all at 3.90 Å and half at 4.03 Å", "energy_meV_per_magnetic_atom": 50}]}, "structure": {"cell": {"a": 7.685, "b": 8.054, "c": 3.85}, "sites": [["Sr", "4i", 0, 0.2579, 0], ["Ti", "4h", 0.2467, 0, 0.5], ["O", "2c", 0.5, 0, 0.5], ["O", "4f", 0.25, 0.25, 0.5], ["O", "4g", 0.2077, 0, 0]], "relaxed_in": "r²SCAN+U (U = 1.4 eV on Ti)", "starting_structure": "a calculated one from the Materials Project"}, "ground_state": {"method": "r²SCAN+U", "program": "dft", "energy_above_hull_meV_per_atom": 79}, "notes_on_the_results": {"notes": ["By their coarse meshes of k-points, the list's energies can be several meV off.", "Another structure of this formula, one from the Materials Project in space group Cm, lies 16 meV per atom below the crystal.", "The lowest calculated mixture of competing phases rests on the fitted energy of Ti, with which that metal's compounds are usually off by 0.1 eV for each of its atoms, and seldom by over 0.3. Alloys and other metal-rich compounds of Ti are left out in r²SCAN+U, and one of them might lower the mixture.", "Spins are parallel out to 3.79 Å, and opposed in all of the Ti–Ti pairs at 3.85 Å and in none at 3.89 Å. The spins form alternating (001) layers, 3.9 Å apart. The pairs that O bridges at over 140° are Ti–O–Ti at 3.85 Å (162°), all opposed; and Ti–O–Ti at 3.89 Å (180°) and 4.03 Å (180°), all parallel.", "This is the lowest state found from 13 collinear starts. The list's distances and energies, per Ti, are from rougher runs with fewer k-points, on the structure relaxed from parallel spins. With the two compared states relaxed and with the full k-points, this state lies 8.6 meV per Ti below parallel spins. The list leaves out further states, from +90 up.", "The electrons with a U may settle in several states, and this is the lowest that a search found in this cell.", "The crystal comes out as a metal with its U, which suits insulators: a U favours moments, and an order of charges or orbitals that would open a gap can be missed."]}}